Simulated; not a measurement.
{"step": "MoOBr3* → MoOBr2* + Br*", "covered_by": "C*, 10 in the cell, or 8.9 a nm²", "face": "Mo(110)", "about": "Part of a network of reactions for the thermal atomic layer deposition of Mo on itself. The slab was cut from the crystal at rev-vdW-DF2's lattice (a = 3.149 Å), and is 6.7 Å thick, with its lowest 50% of atoms held. In rev-vdW-DF2's tests of this slab with Cl, CO and an adatom, a finer k-mesh than the energies' moved an energy of adsorption by up to 0.03 eV (1.5%), a wider cell (where the site was the same) by 0.02 eV (0.8%), and more held layers by 0.02 eV (0.9%), where the percentages are of those energies' mean size. ", "method": "Plane-wave PAW DFT in our DFT code. rev-vdW-DF2 made the structures and vibrations, from starts that learned potentials proposed, and r²SCAN+rVV10, optB88-vdW and RPBE are single points on those structures. optB88-vdW is close kin to rev-vdW-DF2, so their agreement shows little. RPBE has no dispersion, so it binds large fragments too weakly, to the slab and to each other. A star marks what is adsorbed. Energies are electronic, with no zero-point energy unless they say so. PET-MAD ran with D3 dispersion. The slab is Mo64, with its lowest 32 atoms held, in a cell of 1.12 nm² by 22.5 Å, with a dipole correction. Its k-mesh is 2×2 shifted for structures and 3×3 for energies, which are extrapolated from a Gaussian smearing of 0.2 eV. Each energy had a search for lower electronic states. rev-vdW-DF2's also tested for a magnet, and the other methods have spin only where it found one. In a bond or a structure the slab's atoms are marked (s) and the layer's (l), and z is from the slab's highest atom under the layer alone. Atoms count as bonded within 1.22 times the sum of their covalent radii plus 0.1 Å, and hollows of different stacking aren't told apart. Wavenumbers are with the slab held still, so by the reduced mass the stretch of a bond to one of its atoms is too low, by up to about half where that atom is much the lighter. The layer is held still too, so the stretch of a heavy atom's bond to one of its light atoms can be several times too low. The layer's copies are spectators, and whatever the equation names is added to them. Every structure has that same count, which stay whole on the slab but are arranged anew, and its energy is taken against the layer alone, as its own search arranged it, which needn't be the lowest way. What is added can squeeze the spectators into the rest of a small cell, which can cost more than on a wide face at this coverage. Only a metal atom that is added, bare or in a complex, may bond to spectators, and not if one of its ligands is their like. Any other bond to one counts as another species, and so as another step. Whether such a layer would form, or last at a process's temperature, isn't tested here. Each reactant and product is at its lowest found, in a cell of its own with the whole layer.", "the_layer_alone_in_rev-vdW-DF2": {"copies_by_their_bonds": {"C to 3 Mo": 3, "C to 5 Mo": 3, "C to 6 Mo": 2, "C to 4 Mo": 2}, "copies_under_a_slab_atom": 4, "it_rebuilds_the_face": "It moves atoms of the slab by up to about 1.5 Å."}, "search": "The learned potential PET-MAD began 18 scans and 40 guesses with the bonds half made, tried tops in 64 further arrangements of the spectators, and refined the lowest. A further search put DFT's top on the clean face among the spectators. DFT tried only the lowest few paths, and a lower one may exist. Moves between sites, of the spectators too, are taken to be faster than the step.", "known_errors": ["Against 15 barriers of small molecules on Ru, Rh, Ir and NiAl, derived from measurements (three are those of functionals that match molecular beams, one of them RPBE), the mean absolute error was 0.41 eV (46% of the mean size) in rev-vdW-DF2, 0.50 (55%) in r²SCAN+rVV10, 0.35 (39%) in optB88-vdW and 0.16 (18%) in RPBE. On average rev-vdW-DF2 put the 7 from the gas 0.56 eV (77%) too low, the 5 splittings on the surface 0.29 eV (31%) too low and the 3 recombinations 0.28 eV (22%) too high. In rev-vdW-DF2, 29 differences between them of over 0.2 eV (0.87 on average) were 58% off, and 86% had the right sign. So rev-vdW-DF2 missed our pass mark (0.2 eV and 25%, with differences under 50% off and 85% right in sign). RPBE met it. Trends between faces are barely tested. No measured case had a halogen, a precursor or a large ligand, or was on Mo or a silicide.", "In all 26 whole reactions that were checked against tabulated enthalpies (of metal halides, carbonyls and RuO₄), all four methods put the way from the gaseous precursor to the film too far uphill, by a mean 1.6 to 1.9 eV a molecule (47% to 57% of the mean size). Their spread doesn't show this error, and how it's shared among the steps is unknown.", "That check is of clean faces. Among spectators only two values were checked, water's binding among O on Ru and CO's barrier to burning among O on Rh (with 0.44 of a layer, against the measured 0.5), and the mean absolute error was 0.18 eV (20% of the mean size) in rev-vdW-DF2, 0.33 (37%) in r²SCAN+rVV10, 0.18 (21%) in optB88-vdW and 0.27 (30%) in RPBE. These are too few for a pass.", "A lower arrangement may exist. A fragment that is no step's reactant has seldom had such a start.", "Of 161 random states and tops on covered faces, a search twice as long from another seed found one lower by over 0.1 eV for 29 (18%), by 1.12 eV at most, and only a higher one for 25. It found one for 1 of the 2 that had none.", "In 14 random cases with no spin in the narrower cells, VASP's r²SCAN+rVV10 gave the saddles' heights over their two ends within 0.008 eV of this program's on average (1.0% of their mean size), and 0.04 eV at worst."], "outcome": "The top is a saddle that was converged on DFT's forces, with a negative curvature along its mode. DFT relaxations from its two sides gave the structures before and after it. Those could stop at 0.05 eV/Å, so either may be a shelf and no true minimum.", "top_above_the_reactants_eV": {"covered": {"rev-vdW-DF2": 0.03, "r²SCAN+rVV10": 0.01, "optB88-vdW": 0.01, "RPBE": 0.0, "range": "0.03 eV, of values near zero (0.02 eV without RPBE)"}, "clean": {"rev-vdW-DF2": 0.09, "r²SCAN+rVV10": 0.13, "optB88-vdW": 0.07, "RPBE": 0.06}}, "top_above_the_products_eV": {"covered": {"rev-vdW-DF2": 1.16, "r²SCAN+rVV10": 1.15, "optB88-vdW": 1.24, "RPBE": 1.58, "range": "0.43 eV, 34% of their mean size (0.09 eV without RPBE)"}}, "reaction_energy_eV": {"covered": {"rev-vdW-DF2": -1.14, "r²SCAN+rVV10": -1.14, "optB88-vdW": -1.23, "RPBE": -1.59, "range": "0.45 eV, 35% of their mean size (0.09 eV without RPBE)", "signs": "agree"}}, "rise_of_the_top_from_the_clean_face_eV": {"r²SCAN+rVV10": 0.25, "optB88-vdW": 0.0, "RPBE": 0.26, "signs": "differ"}, "rates": {"about": "By transition-state theory, at kT/h over the highest in free energy of the top and the two sides, with no tunnelling, diffusion or count of equivalent paths. Where two fragments meet, a constant is per site, and is to be multiplied by both coverages. The adsorbate's atoms vibrate harmonically on a rigid slab, with imaginary modes and those under 50 cm⁻¹ raised to that, which understates the entropy of what is loosely bound. They leave out the layer's own vibrations and the entropy of its arrangements.", "°C": [200, 300, 400], "forward": {"rev-vdW-DF2_zero_point_change_to_the_top_eV": -0.01, "rev-vdW-DF2_prefactor_over_the_top_at_300_°C_per_s": "2.8e+12", "log10_rate_constant_per_s": {"rev-vdW-DF2": [12.2, 12.3, 12.3], "r²SCAN+rVV10": [12.4, 12.4, 12.4], "optB88-vdW": [12.4, 12.4, 12.4], "RPBE": [12.5, 12.5, 12.5], "range": [0.3, 0.2, 0.2], "range_without_RPBE": [0.2, 0.1, 0.1]}}, "backward": {"rev-vdW-DF2_zero_point_change_to_the_top_eV": 0.0, "rev-vdW-DF2_prefactor_over_the_top_at_300_°C_per_s": "3.1e+12", "log10_rate_constant_per_s": {"rev-vdW-DF2": [0.1, 2.3, 3.8], "r²SCAN+rVV10": [0.3, 2.4, 3.9], "optB88-vdW": [-0.7, 1.6, 3.2], "RPBE": [-4.4, -1.4, 0.6], "range": [4.7, 3.8, 3.3], "range_without_RPBE": [1.0, 0.8, 0.7]}}}, "in_rev-vdW-DF2": {"apart": {"MoOBr3*": "Mo to 4 Mo; Br to 2 Mo; Br to 1 Mo (×2); O to 3 Mo", "MoOBr2*": "Mo to 6 Mo; Br to 2 Mo; Br to 1 Mo; O to 1 Mo; Mo to a spectator's C", "Br*": "Br to 3 Mo"}, "along_the_path": {"before": {"eV_against_the_top_on_the_structures_mesh": -0.03, "parting_Mo1–Br2_Å": 2.79, "bonded": "Mo to 4 Mo; Br to 2 Mo; Br to 1 Mo (×2); O to 3 Mo"}, "top": {"eV_against_the_top_on_the_structures_mesh": 0.0, "parting_Mo1–Br2_Å": 3.15, "bonded": "Mo to 5 Mo; Br to 2 Mo; Br to 1 Mo (×2); O to 3 Mo"}, "after": {"eV_against_the_top_on_the_structures_mesh": -0.27, "parting_Mo1–Br2_Å": 4.23, "bonded": "Mo to 4 Mo; Br to 2 Mo; Br to 1 Mo (×2); O to 3 Mo"}}, "at_the_top": {"bonds_to_the_slab_Å": {"Mo1–Mo(s)": [2.38, 2.82, 2.84, 3.16, 3.4], "Br2–Mo(s)": [2.67, 2.86], "Br3–Mo(s)": [2.77], "Br4–Mo(s)": [2.68], "O5–Mo(s)": [2.08, 2.15, 2.17]}, "own_bonds_Å": {"Mo1–Br2": 3.15, "Mo1–Br3": 2.57, "Mo1–Br4": 2.63, "Mo1–O5": 2.05}, "bader_charge_e": -1.77, "bader_charges_e": {"Mo1": 0.82, "Br2": -0.5, "Br3": -0.5, "Br4": -0.48, "O5": -1.1}, "work_function_eV": {"the_layer_alone": 5.08, "with_it": 4.92}, "wavenumbers_cm-1": "44i 50 53 58 88 95 114 125 142 152 204 214 361 433 475", "to_the_nearest_spectators_Å": ["O5–C(l) 2.85", "Br3–C(l) 3.59", "Br4–C(l) 3.62"], "structure_Å": "Mo1 0.00 0.00 0.74; Br2 -3.06 -0.45 1.35; Br3 0.35 -2.39 1.59; Br4 -0.81 2.10 2.08; O5 1.64 1.10 0.20; Mo(s) -2.36 1.92 -0.10; Mo(s) 0.47 -2.79 -1.15; Mo(s) -0.94 -0.47 -1.40; Mo(s) 0.33 2.00 -1.26; Mo(s) 2.01 -0.41 -1.19; Mo(s) -3.53 -0.29 -1.27; Mo(s) 3.08 2.24 -0.96; C(l) 1.61 3.58 -1.18; C(l) 1.98 -4.19 -1.06; C(l) -1.32 3.13 -1.35"}}, "doubts": ["Some of these results are doubtful; see the notes after them."], "notes_on_the_results": {"doubts": ["MoOBr3*, with the layer, moves an atom of the slab by about 1.51 Å, so it doesn't simply lie on the face as that was cut.", "In rev-vdW-DF2 1 of 3 starts of MoOBr3* didn't stay as they were. The lowest of those became MoOBr2* + Br*, 0.40 eV below the given state, which may be short-lived.", "MoOBr2*, with the layer, moves an atom of the slab by about 1.62 Å, so it doesn't simply lie on the face as that was cut.", "In rev-vdW-DF2 2 of 3 starts of MoOBr2* didn't stay as they were. The lowest of those became MoOBr* + Br*, 0.04 eV below the given state, which may be short-lived.", "Br*, with the layer, moves an atom of the slab by about 1.5 Å, so it doesn't simply lie on the face as that was cut.", "The top, with the layer, moves an atom of the slab by about 1.51 Å, so it doesn't simply lie on the face as that was cut."]}, "run_times": ["a search for a fragment's layers with the learned potential PET-MAD (82 atoms): 2,179 s on 16 vCPUs (AMD EPYC).", "anneals by molecular dynamics, and relaxations with a learned potential, and not DFT (74 atoms): 106 s on one shared H100.", "relaxations with a learned potential, and not DFT (74 atoms): 1 s on one shared H100.", "rev-vdW-DF2 relaxation of a slab in our DFT code, 5 runs (74 atoms): 49 to 170 s each on 16 vCPUs (AMD EPYC, Intel Xeon).", "rev-vdW-DF2 single point on a slab in our DFT code, with a search for lower electronic states, 3 runs (74 to 79 atoms): 37 to 441 s each on 16 vCPUs (AMD EPYC).", "a search for a fragment's poses with the learned potential PET-MAD (69 atoms): 373 s on 16 vCPUs (AMD EPYC).", "a search for a step's saddles with the learned potential PET-MAD, 3 runs (69 to 79 atoms): 490 to 1,377 s each on 16 vCPUs (AMD EPYC, Intel Xeon).", "a search for a fragment's poses among spectators with the learned potential PET-MAD (79 atoms): 564 s on 16 vCPUs (Intel Xeon).", "rev-vdW-DF2 search for a saddle and its ends in our DFT code, with the learned potential PET-MAD choosing the steps, 3 runs (79 atoms): 199 to 1,248 s each on 16 vCPUs (AMD EPYC, Intel Xeon).", "r²SCAN+rVV10 single point on a slab in our DFT code, with a search for lower electronic states, 2 runs (74 to 79 atoms): 139 to 177 s each on 16 vCPUs (AMD EPYC).", "optB88-vdW single point on a slab in our DFT code, with a search for lower electronic states, 2 runs (74 to 79 atoms): 43 to 55 s each on 16 vCPUs (AMD EPYC).", "RPBE single point on a slab in our DFT code, with a search for lower electronic states, 2 runs (74 to 79 atoms): 40 to 58 s each on 16 vCPUs (AMD EPYC, Intel Xeon).", "rev-vdW-DF2 force constants of an adsorbate by finite differences in our DFT code (79 atoms): 402 s on 16 vCPUs (AMD EPYC)."]}